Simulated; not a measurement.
{"formula": "Sc2TiGaN", "space_group": "P4/mmm", "property": "relaxed structure and formation energy", "method": {"name": "r²SCAN", "program": "dft", "known_error": "On compounds other than oxides and halides in our tests, it missed measured formation enthalpies by 0.06 eV per atom and volumes by 1.6% on average. Its competing phases and elements may have used any of our builds. Put on one zero, their energies agreed within 0.13 meV per atom in nine of ten, but about one magnetic run in fifty ended in another state."}, "notes": ["A learned potential took the relaxation's first steps, and DFT finished it. No distortion of lower symmetry was looked for, except any that an order of spins or orbitals brings, so the crystal may be unstable against one.", "The hull is built from a list of measured and predicted phases of these elements, in the same method. Most of those were relaxed by a learned potential and then loosely by DFT, which in a few left the potential's cell as it was.", "In our tests the cohesive energies of 22 transition metals missed by 0.4 eV per atom on average, and a compound carries its elements' errors in proportion.", "The states at the Fermi level are averaged over about 0.1 eV.", "Our list of phases has no other structure of this formula, so none was compared.", "r²SCAN can give a metal moments that are too large, or that the real one lacks, and can choose the wrong order."], "structure": {"cell": {"a": 4.382, "c": 4.097}, "sites": [["Sc", "2e", 0, 0.5, 0.5], ["Ti", "1a", 0, 0, 0], ["Ga", "1c", 0.5, 0.5, 0], ["N", "1b", 0, 0, 0.5]], "relaxed_in": "r²SCAN", "before_relaxation": {"source": "a calculated one from the Alexandria database", "space_group": "P4/mmm", "cell": {"a": 4.379, "c": 4.139}, "sites": [["Sc", "2e", 0, 0.5, 0.5], ["Ti", "1a", 0, 0, 0], ["Ga", "1c", 0.5, 0.5, 0], ["N", "1b", 0, 0, 0.5]]}}, "values": {"formation_energy_eV_per_atom": -1.192, "energy_above_hull_meV_per_atom": 58, "cohesive_energy_eV_per_atom": 5.27, "band_gap_eV": 0.0, "states_at_fermi_level_per_eV_per_atom": 0.4, "unenhanced_sommerfeld_coefficient_mJ_per_K2_per_mol_of_atoms": 0.94, "density_g_per_cm3": 4.68, "volume_Å3_per_atom": 15.73, "magnetic_order": "antiferromagnetic", "kind_of_order_is_decided_in_this_method": true, "net_moment_μB_per_formula_unit": 0.0, "dimensions_of_bonding": 3, "is_polar": false, "nearest_neighbours_Å": {"Ti–N": 2.05, "Sc–N": 2.19, "Sc–Ga": 3.0}, "neighbours": {"Sc": "2 N at 2.19 Å (180° apart), 4 Ti at 3.00 Å, 4 Ga at 3.00 Å and 4 Sc at 3.10 Å", "Ti": "2 N at 2.05 Å (180° apart), 8 Sc at 3.00 Å and 4 Ga at 3.10 Å", "Ga": "8 Sc at 3.00 Å and 4 Ti at 3.10 Å [cuboctahedron]", "N": "2 Ti at 2.05 Å and 4 Sc at 2.19 Å [NTi₂Sc₄ octahedron]"}, "lowest_mixture_of_other_formulas": [{"formula": "Sc3GaN", "space_group": "Pm-3m", "share_of_atoms": 0.667, "formation_energy_eV_per_atom": -1.288, "structure_is_by_analogy": true}, {"formula": "Ti3GaN", "space_group": "Cmcm", "share_of_atoms": 0.333, "formation_energy_eV_per_atom": -1.175, "structure_is_from": "OQMD"}], "energy_above_that_mixture_meV_per_atom": 58}, "notes_on_the_results": {"notes": ["The formation energy is relative to hcp Sc (ferromagnetic in r²SCAN, unlike the real metal; the moments lower that metal by about 40 meV per Sc atom), ω-Ti (lower in r²SCAN than its usual form), α-Ga and N₂ molecules."]}, "run_times": {"relaxation_and_ground_state": ["The learned potential PET-MAD, first guess at the structure, which DFT may not use (5 atoms): 12 s on 4 vCPUs (AMD EPYC).", "r²SCAN single point, 10 runs: from 6 s (5 atoms, 108 k-points, spin-polarised) to 21 s (10 atoms, 192 k-points, spin-polarised, light settings) on 4 vCPUs (AMD EPYC), summing to 2.0 min.", "r²SCAN single point, 3 runs (spin-polarised): from 9 s (20 atoms, 128 k-points, light settings) to 16 s (20 atoms, 96 k-points, light settings) on 16 vCPUs (AMD EPYC), summing to 37 s.", "r²SCAN relaxation (5 atoms, 490 k-points, spin-polarised, 7 steps): 17 s on 4 vCPUs (AMD EPYC).", "r²SCAN relaxation, 5 runs (spin-polarised): from 11 s (5 atoms, 1,024 k-points, 4 steps) to 17 s (10 atoms, 216 k-points, 5 steps) on 16 vCPUs (AMD EPYC), summing to 69 s.", "r²SCAN single point with band energies (10 atoms, 588 k-points, bands at 153 k-points, spin-polarised): 15 s on 16 vCPUs (AMD EPYC).", "Together these used 42 vCPU-minutes."]}}